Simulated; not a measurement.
{"formula": "Nd2Be2SiO7", "space_group": "P-42_1m", "property": "orbital make-up of the electronic states", "method": {"name": "r²SCAN, with Löwdin's projections of the states", "program": "our DFT code", "known_error": "In our tests on 61 crystals, our DFT code and VASP agreed within 0.05 eV on a centre and 1 point on a share nine times in ten, but another choice of orbitals often changes a share by 10 to 60% of itself, and typically moves a centre by 0.1 eV, or by 0.3 for an early metal's d and 0.7 for a metal's p."}, "notes": ["Our DFT code projects the states on free atoms' orbitals, made orthogonal by Löwdin's method, and our own script averages over energy, so counts and shares are approximate.", "A shell's centre is the mean energy of the middle 80% of its filled states, over all its element's atoms, and its marks are the means around their 10% and 90% points. Its count includes its share of the bonds, so a formally empty shell has one too.", "What a shell has below the lowest energy that is counted, as in the 2s bands of N, O and F, is left out, so its count can be short.", "Energies are from the valence-band top, and states are counted down to −12 eV. A shell may have gaps between its marks, so its centre is a mean and needn't be a level. Weight in a distant band can pull a mark far out, and the centre too.", "The shares of the highest filled and the lowest empty state are means over any states that are degenerate with them. Those within 0.3 eV can differ, since a flatter band nearby can outweigh that state.", "The rest of the states lies in shells that aren't named, such as most elements' outer s, or in no orbital, as between the atoms. At the lowest empty state it is so large that the named shells are a poor description. Most metals' empty p shells aren't projected on, so their neighbours' counts and shares take in part of that weight.", "The d shell of Nd is wide enough to take in part of the neighbours' states, so its weight in the filled states can be too high.", "The remaining notes are on the crystal's structure and ground state.", "Nd is calculated as trivalent, with its 4f electrons held in the core, so their moment and levels are left out. Its PAW file is pslibrary's, regenerated with an added f projector that was set by agreement with VASP.", "The gap in r²SCAN is usually too narrow, but the 4f levels that are left out, above all Pr's and Tb's, can really lie inside a wide gap, and make the real one narrower still."], "structure": {"cell": {"a": 7.471, "c": 4.872}, "sites": [["Nd", "4e", 0.1604, 0.6604, 0.494], ["Be", "4e", 0.365, 0.865, 0.0359], ["Si", "2a", 0, 0, 0], ["O", "2c", 0, 0.5, 0.8312], ["O", "4e", 0.3592, 0.8592, 0.7128], ["O", "8f", 0.0766, 0.1641, 0.8103]], "relaxed_in": "r²SCAN", "starting_structure": "a measured one from the Crystallography Open Database"}, "values": {"filled_shells": {"Nd 5d": {"electrons_per_atom": 1.2, "centre_eV": -2.26, "lower_mark_eV": -4.6, "upper_mark_eV": -0.6}, "Si 3p": {"electrons_per_atom": 0.9, "centre_eV": -4.38, "lower_mark_eV": -5.3, "upper_mark_eV": -2.7}, "O 2p": {"electrons_per_atom": 5.0, "centre_eV": -2.18, "lower_mark_eV": -4.8, "upper_mark_eV": -0.4}}, "shares_within_0.3_eV_of_the_valence_band_top_percent": {"O 2p": 93, "Nd 5d": 2, "the rest": 4}, "shares_within_0.3_eV_of_the_conduction_band_bottom_percent": {"Nd 5d": 74, "O 2p": 11, "the rest": 15}, "shares_of_the_highest_filled_state_percent": {"O 2p": 92, "Nd 5d": 2, "the rest": 6}, "shares_of_the_lowest_empty_state_percent": {"Nd 5d": 41, "O 2p": 9, "the rest": 50}}, "ground_state": {"method": "r²SCAN", "program": "our DFT code", "energy_above_hull_meV_per_atom": 0, "magnetic_order_without_4f_moments": "none"}, "run_times": {"this_property": ["Our DFT code, r²SCAN single point with density of states (24 atoms, 80 k-points, 768-point k-mesh for the density of states): 49 s on 16 vCPUs (AMD EPYC)."]}}